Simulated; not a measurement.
{"stack_from_the_bottom_up": "Mo(110) | Al3Zr(114)", "subject": "The electrical resistance and the adhesion of a clean, sharp join of two conductors, as at the floor of a via in a chip's wiring.", "series": ["Sharp joins with Mo(110) (what changes is the other conductor, and with it the match of the lattices)", "Sharp joins with Al3Zr(114) (what changes is the other conductor, and with it the match of the lattices)"], "method": {"structure": "Plane-wave PAW r²SCAN in our DFT code, at 0 K, with a smooth cutoff centred on 450 eV and no spin–orbit coupling. The slab has 160 atoms and 114 Å², with vacuum beyond it and a dipole correction. Its crystals share one plane lattice, at which each bulk was relaxed along the normal. Each lead's outer planes keep that bulk's spacing, and the upper ones move as one block. The rest was relaxed with 8 k-points in the plane and 0.2 eV of Gaussian smearing, without spin.", "search": "The learned potentials PET-MAD-XS and PET-MAD proposed forms, in 540 relaxations and short anneals. Those varied each crystal's translation and twin, and the number of each lead's atoms at its face (by whole formula units), which come from or go to its bulk. 2 of 2 independent searches ended within 0.01 J/m² of PET-MAD's lowest. r²SCAN relaxed 5 forms, and the lowest that kept both leads' crystals whole is given. The faces, their terminations and orientation, and the repeat were chosen, and not searched. The interfaces were kept sharp, so mixing and reaction weren't tried.", "resistance": "Landauer transmission at zero bias between two semi-infinite perfect crystals, from plane-wave PAW DFT in our DFT code, in r²SCAN, PBEsol and LAK (the meta-GGA of Lebeda, Aschebrock and Kümmel), all on one structure. The junction's potential comes from a slab of 304 atoms, with about 15 Å or more of each crystal, k-points that span 38 Å or more, a Gaussian smearing of 0.1 eV and no search for lower electronic states. Each crystal's potential comes from a bulk run of its own. The plane waves fade out smoothly around 450 eV in r²SCAN, 300 eV in PBEsol and 570 eV in LAK. The conductance per area, G, is averaged over the electrons' energies at 300 K, with the atoms at rest, and is summed over 52 inequivalent k-points in r²SCAN, on a fixed mesh of 10×10. With G₁ and G₂ the perfect crystals' ballistic conductances, the specific resistance is 1/G − (1/G₁ + 1/G₂)/2, a formula that takes the arriving electrons' directions to be randomised. 1 fΩ m² is 10⁻¹⁵ Ω m².", "adhesion": "The work of adhesion parts two materials. A bare lead is left with a perfect, pure face, for which any atoms come from or go to its bulk. Each half keeps the stack's plane lattice, and was shaken and relaxed by r²SCAN, with no search for reconstructions. The energies are single points with 16 k-points and 0.15 eV of smearing, extrapolated to none, each with a search for lower electronic states, which tries other magnetic orders in r²SCAN only. PBEsol and RPBE use r²SCAN's structures, scaled evenly to their own mean volume of the two leads."}, "checks_and_errors": {"resistance": "This method missed its lab check. On sharp joins of 27 pairs of elemental metals, the main method differed from the resistances measured in cold, mostly sputtered multilayers by a factor of 1.8 on average, with 16 too high, and several off by over threefold. A magnet counted by a quarter of the sum of its two spins' resistances. Without the 4 pairs that mix most in those samples the mean factor was 1.6. Where two pairs' measurements differ by over 75%, it ordered them rightly 83% of the time. Through a layer of h-BN it was many orders of magnitude under the one measurement, whose transferred sheet may not have been in clean contact. We found no usable measurement for a conducting liner, a residue or a compound's join. As a second code, SIESTA with TBtrans repeated 88 of our smaller junctions in PBEsol, on the same structures and by the same formula. Of those, 53 had a liner or residue, and 81 were drawn at random. It gave no result on 2 more. It hadn't finished 2 more. Our DFT code's whole resistance differed from SIESTA's by a median 1.9%, and by at most 17%.", "adhesion": "Works of adhesion missed our lab check, on 12 similar pairs, nearly all with Cu. Clean cells at 0 K differed from the measurements, most of which were made hot, by 99% of their size on average (10 too high).", "our_tests_of_these_stacks": "In 12 stacks, longer leads with refined k-points moved the resistance by under 4%, but by 9% through graphene. In eight, denser k-points moved the work by under 1%. Relaxing 4 Å more of each lead moved the work by up to 3%, and the resistance by up to 4% in six joins and by 5, 9 and 21% through three crystalline films. In 12 joins drawn at random, a search of twice the effort from another seed found a form over 0.01 J/m² lower once, by 0.02 J/m². Another orientation can change both values far more. ", "limits": "A real join is often rough, mixed or contaminated. A small repeat has no widely spaced misfit dislocations, and fixes the crystals' orientation and strain."}, "layers_in_r²SCAN": {"lower Mo": {"crystal": "bcc", "surface_cells": 16, "principal_strains_in_the_plane_percent": [1.9, 0.0], "strain_along_the_normal_percent": -0.7}, "upper Al3Zr": {"crystal": "D023", "surface_cells": 2, "principal_strains_in_the_plane_percent": [0.0, -1.9], "strain_along_the_normal_percent": 0.4, "least_angle_between_its_closest_rows_and_those_of_the_crystal_below_deg": 15}, "atoms_added_to_the_lower_and_the_upper_lead's_perfect_face": [0, 0]}, "resistance": {"by_method": {"r²SCAN": {"specific_resistance_fOhm_m2": 2.07, "conductance_per_fOhm_m2": 0.2617, "perfect_crystal's_ballistic_conductance_per_fOhm_m2": {"lower Mo": 1.14, "upper Al3Zr": 0.382}, "percent_of_channels_reflected": {"lower Mo": 76.9, "upper Al3Zr": 31.5}, "percent_that_must_reflect_for_want_of_a_channel_at_the_same_wavevector_of_this_cell": {"lower Mo": 66.0, "upper Al3Zr": 0.0}, "change_in_the_resistance_on_every_other_k_point_percent": -2.4}, "PBEsol": {"specific_resistance_fOhm_m2": 2.01, "conductance_per_fOhm_m2": 0.2683, "perfect_crystal's_ballistic_conductance_per_fOhm_m2": {"lower Mo": 1.18, "upper Al3Zr": 0.387}, "percent_of_channels_reflected": {"lower Mo": 77.2, "upper Al3Zr": 30.7}, "percent_that_must_reflect_for_want_of_a_channel_at_the_same_wavevector_of_this_cell": {"lower Mo": 67.0, "upper Al3Zr": 1.0}, "change_in_the_resistance_on_every_other_k_point_percent": -2.3}, "LAK": {"specific_resistance_fOhm_m2": 2.13, "conductance_per_fOhm_m2": 0.2563, "perfect_crystal's_ballistic_conductance_per_fOhm_m2": {"lower Mo": 1.09, "upper Al3Zr": 0.382}, "percent_of_channels_reflected": {"lower Mo": 76.5, "upper Al3Zr": 32.9}, "percent_that_must_reflect_for_want_of_a_channel_at_the_same_wavevector_of_this_cell": {"lower Mo": 65.0, "upper Al3Zr": 0.0}, "change_in_the_resistance_on_every_other_k_point_percent": -1.9}}, "range_across_methods_as_percent_of_their_mean": 6.0, "what_it_adds_to_a_via_of_10_by_10_nm_in_r²SCAN_ohm": 20.7, "specific_resistance_if_the_join_scattered_every_electron_at_random_from_r²SCAN's_leads_fOhm_m2": 1.75}, "adhesion": {"lower Mo | upper Al3Zr": {"work_of_adhesion_J_m2": {"r²SCAN": 3.53, "PBEsol": 3.68, "RPBE": 3.0}, "work_functions_of_the_parted_faces_in_r²SCAN_eV": {"lower half": 4.48, "upper half": 4.28}}}, "other_low_forms": [{"r²SCAN_energy_over_the_given_form_J_m2": 0.011, "r²SCAN_specific_resistance_fOhm_m2": 2.27}], "with_copper_for_comparison": {"Cu(111) | Mo(110)": {"specific_resistance_fOhm_m2": {"r²SCAN": 1.46, "PBEsol": 1.39, "LAK": 1.53}, "work_of_adhesion_J_m2": {"r²SCAN": 3.58, "PBEsol": 3.82, "RPBE": 2.85}}, "Cu(111) | Al3Zr(114)": {"specific_resistance_fOhm_m2": {"r²SCAN": 1.73, "PBEsol": 1.7, "LAK": 1.74}, "work_of_adhesion_J_m2": {"r²SCAN": 2.69, "PBEsol": 2.88, "RPBE": 2.12}}}, "bonds_and_charges_in_r²SCAN": {"lower Mo | upper Al3Zr": {"spacing_of_the_two_first_layers_A": 2.22, "their_ranges_of_heights_A": [0.19, 0.53], "pairs_of_the_two_materials": {"Mo-Al": {"shortest_A": 2.55, "within_3.19_A": {"per_nm2": 40.2, "mean_A": 2.87}}, "Mo-Zr": {"shortest_A": 2.84, "within_3.48_A": {"per_nm2": 14.0, "mean_A": 3.13}}}, "atoms_at_the_interface": {"lower Mo": {"Mo": {"atoms": 16}}, "upper Al3Zr": {"Zr": {"atoms": 4}, "Al": {"atoms": 12}}}}, "the leads' deeper relaxed planes": {"lower Mo": {"Mo": {"atoms": 32}}, "upper Al3Zr": {"Zr": {"atoms": 8}, "Al": {"atoms": 24}}}}, "structure": {"about": "The relaxed slab. Its first 32 atoms and its next 32 are perfect crystal, which the lower and the upper lead continue.", "cell_A": [[10.5682, 0.0, 0.0], [3.1609, 10.8311, 0.0], [0.0, 0.0, 34.0]], "atoms_A": [["Mo", 8.976, 8.123, 8.712], ["Mo", 11.352, 9.477, 8.712], ["Mo", 0.0, 0.0, 8.712], ["Mo", 2.377, 1.354, 8.712], ["Mo", 4.753, 2.708, 8.712], ["Mo", 7.13, 4.062, 8.712], ["Mo", 9.507, 5.416, 8.712], ["Mo", 11.883, 6.769, 8.712], ["Mo", 3.692, 8.123, 8.712], ["Mo", 6.068, 9.477, 8.712], ["Mo", 5.284, 0.0, 8.712], ["Mo", 7.661, 1.354, 8.712], ["Mo", 10.037, 2.708, 8.712], ["Mo", 1.846, 4.062, 8.712], ["Mo", 4.223, 5.416, 8.712], ["Mo", 6.599, 6.769, 8.712], ["Mo", 10.43, 7.446, 6.5], ["Mo", 12.806, 8.8, 6.5], ["Mo", 4.615, 10.154, 6.5], ["Mo", 3.83, 0.677, 6.5], ["Mo", 6.207, 2.031, 6.5], ["Mo", 8.584, 3.385, 6.5], ["Mo", 10.96, 4.739, 6.5], ["Mo", 2.769, 6.093, 6.5], ["Mo", 5.145, 7.446, 6.5], ["Mo", 7.522, 8.8, 6.5], ["Mo", 9.899, 10.154, 6.5], ["Mo", 9.115, 0.677, 6.5], ["Mo", 0.923, 2.031, 6.5], ["Mo", 3.3, 3.385, 6.5], ["Mo", 5.676, 4.739, 6.5], ["Mo", 8.053, 6.093, 6.5], ["Zr", 5.167, 1.145, 24.838], ["Zr", 6.747, 6.561, 24.838], ["Al", 10.919, 2.484, 24.898], ["Al", 12.499, 7.9, 24.898], ["Al", 4.783, 8.571, 24.901], ["Al", 3.202, 3.155, 24.901], ["Al", 2.412, 0.447, 24.901], ["Al", 3.993, 5.863, 24.901], ["Al", 10.462, 9.926, 24.903], ["Al", 8.882, 4.511, 24.903], ["Al", 8.091, 1.799, 24.9], ["Al", 9.672, 7.215, 24.9], ["Al", 7.634, 9.241, 24.905], ["Al", 6.054, 3.826, 24.905], ["Zr", 13.387, 10.58, 24.964], ["Zr", 11.806, 5.164, 24.964], ["Zr", 4.48, 4.26, 27.212], ["Zr", 6.061, 9.675, 27.212], ["Al", 10.233, 5.598, 27.271], ["Al", 8.652, 0.183, 27.271], ["Al", 0.936, 0.854, 27.275], ["Al", 2.516, 6.269, 27.275], ["Al", 1.726, 3.562, 27.275], ["Al", 3.306, 8.977, 27.275], ["Al", 6.615, 2.209, 27.276], ["Al", 8.195, 7.625, 27.276], ["Al", 7.405, 4.914, 27.274], ["Al", 8.985, 10.329, 27.274], ["Al", 3.787, 1.525, 27.279], ["Al", 5.368, 6.94, 27.279], ["Zr", 9.539, 2.863, 27.338], ["Zr", 11.12, 8.279, 27.338], ["Mo", 4.557, 10.163, 15.298], ["Mo", 3.816, 0.675, 15.391], ["Mo", 6.18, 2.056, 15.355], ["Mo", 8.597, 3.372, 15.377], ["Mo", 11.017, 4.706, 15.323], ["Mo", 2.757, 6.094, 15.33], ["Mo", 5.134, 7.458, 15.35], ["Mo", 7.554, 8.782, 15.307], ["Mo", 9.87, 10.154, 15.343], ["Mo", 9.115, 0.668, 15.314], ["Mo", 0.949, 2.022, 15.395], ["Mo", 3.335, 3.389, 15.212], ["Mo", 5.676, 4.745, 15.328], ["Mo", 8.016, 6.106, 15.303], ["Mo", 10.465, 7.426, 15.342], ["Mo", 12.789, 8.809, 15.4], ["Mo", 6.066, 9.482, 13.144], ["Mo", 5.281, 0.01, 13.143], ["Mo", 7.665, 1.349, 13.154], ["Mo", 10.035, 2.705, 13.15], ["Mo", 1.843, 4.058, 13.129], ["Mo", 4.227, 5.433, 13.121], ["Mo", 6.586, 6.767, 13.13], ["Mo", 8.983, 8.124, 13.139], ["Mo", 11.344, 9.473, 13.144], ["Mo", -0.006, 0.007, 13.15], ["Mo", 2.372, 1.347, 13.135], ["Mo", 4.761, 2.696, 13.122], ["Mo", 7.14, 4.056, 13.137], ["Mo", 9.507, 5.413, 13.142], ["Mo", 11.886, 6.78, 13.139], ["Mo", 3.688, 8.116, 13.139], ["Mo", 7.525, 8.8, 10.936], ["Mo", 9.898, 10.156, 10.929], ["Mo", 9.114, 0.676, 10.936], ["Mo", 0.922, 2.027, 10.932], ["Mo", 3.301, 3.385, 10.923], ["Mo", 5.68, 4.735, 10.933], ["Mo", 8.052, 6.095, 10.93], ["Mo", 10.43, 7.445, 10.932], ["Mo", 12.806, 8.804, 10.94], ["Mo", 4.614, 10.154, 10.929], ["Mo", 3.827, 0.673, 10.934], ["Mo", 6.209, 2.029, 10.93], ["Mo", 8.586, 3.383, 10.933], ["Mo", 10.957, 4.739, 10.938], ["Mo", 2.768, 6.093, 10.926], ["Mo", 5.147, 7.452, 10.928], ["Zr", 10.162, 2.738, 17.781], ["Zr", 11.835, 6.586, 17.81], ["Al", 4.629, 2.773, 17.459], ["Al", 6.008, 9.433, 17.294], ["Al", 9.092, 7.964, 17.52], ["Al", 7.106, 4.014, 17.496], ["Al", 7.667, 1.383, 17.449], ["Al", 9.373, 5.374, 17.333], ["Al", 13.624, 10.738, 17.587], ["Al", 4.154, 5.451, 17.434], ["Al", 2.28, 1.148, 17.621], ["Al", 3.752, 8.112, 17.573], ["Al", 11.242, 9.508, 17.513], ["Al", 2.091, 3.881, 17.437], ["Zr", 8.36, 10.81, 17.786], ["Zr", 6.572, 6.773, 17.822], ["Zr", 9.662, 5.81, 20.133], ["Zr", 8.174, 0.352, 20.071], ["Al", 4.862, 7.099, 20.069], ["Al", 3.467, 1.642, 20.037], ["Al", 6.191, 2.318, 19.86], ["Al", 7.806, 7.898, 20.09], ["Al", 6.95, 5.068, 20.101], ["Al", 8.592, 10.528, 20.431], ["Al", 1.239, 3.747, 20.1], ["Al", 2.801, 9.067, 20.094], ["Al", 2.039, 6.413, 20.451], ["Al", 0.491, 1.064, 20.13], ["Al", 8.998, 3.048, 20.214], ["Al", 10.622, 8.443, 20.009], ["Zr", 4.167, 4.383, 20.129], ["Zr", 5.73, 9.794, 20.124], ["Zr", 9.05, 8.829, 22.482], ["Zr", 7.412, 3.442, 22.416], ["Al", 4.187, 10.211, 22.48], ["Al", 2.643, 4.765, 22.538], ["Al", 5.473, 5.44, 22.5], ["Al", 3.872, 0.009, 22.559], ["Al", 6.28, 8.165, 22.499], ["Al", 4.702, 2.697, 22.43], ["Al", 11.128, 6.8, 22.614], ["Al", 9.577, 1.391, 22.53], ["Al", 11.963, 9.505, 22.514], ["Al", 10.374, 4.118, 22.541], ["Al", 8.298, 6.12, 22.548], ["Al", 6.801, 0.692, 22.585], ["Zr", 3.543, 7.467, 22.598], ["Zr", 1.948, 2.048, 22.547]]}, "run_times": ["r²SCAN relaxation of a bulk crystal, in our DFT code (1 atoms): 4 s on 8 vCPUs (AMD EPYC).", "r²SCAN relaxation of a bulk crystal, in our DFT code (8 atoms): 35 s on 16 vCPUs (AMD EPYC).", "r²SCAN relaxation of the bulk crystals on their common plane lattice, in our DFT code (8 atoms): 57 s on 16 vCPUs (AMD EPYC).", "search for the stack's forms with the learned potentials PET-MAD-XS and PET-MAD, 2 runs (160 atoms): 1,144 to 1,173 s each on 16 vCPUs (AMD EPYC).", "r²SCAN relaxation of the stack, in our DFT code, 5 runs (160 atoms): 25 to 33 s each on one H100.", "r²SCAN single point, in our DFT code (160 atoms): 2,807 s on 32 vCPUs (Intel Xeon).", "r²SCAN single point, in our DFT code, 2 runs (80 to 160 atoms): 50 to 71 s each on one H100.", "r²SCAN relaxation of one of the parted halves, in our DFT code, 2 runs (80 atoms): 91 to 118 s each on 16 vCPUs (AMD EPYC, Intel Xeon).", "r²SCAN single point, in our DFT code, in which at least one calculation stopped for want of memory: 491 s on 16 vCPUs (AMD EPYC).", "PBEsol relaxation of a bulk crystal, in our DFT code (1 atoms): 6 s on 8 vCPUs (AMD EPYC).", "PBEsol relaxation of a bulk crystal, in our DFT code (8 atoms): 45 s on 16 vCPUs (AMD EPYC).", "PBEsol single point, in our DFT code, 2 runs (80 atoms): 405 to 549 s each on 16 vCPUs (AMD EPYC, Intel Xeon).", "RPBE relaxation of a bulk crystal, in our DFT code (1 atoms): 6 s on 8 vCPUs (AMD EPYC).", "RPBE relaxation of a bulk crystal, in our DFT code (8 atoms): 52 s on 16 vCPUs (Intel Xeon).", "RPBE single point, in our DFT code, 2 runs (80 atoms): 263 to 922 s each on 16 vCPUs (AMD EPYC, Intel Xeon).", "r²SCAN single point, in our DFT code (80 atoms): 555 s on 16 vCPUs (Intel Xeon).", "PBEsol single point, in our DFT code (160 atoms): 39 s on one H100.", "RPBE single point, in our DFT code (160 atoms): 51 s on one H100.", "r²SCAN transmission in our DFT code, 2 runs (304 atoms): 188 to 198 s each on one H100.", "PBEsol transmission in our DFT code (304 atoms): 134 s on one H100.", "LAK transmission in our DFT code (304 atoms): 244 s on one H100."]}